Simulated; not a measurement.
{"formula": "CuInSiS4", "space_group": "I-4", "property": "point defect", "of": {"defect": "Al on Si's site"}, "method": {"name": "HSE06 supercell at one k-point, with the atoms held where r²SCAN left them after a search in PBEsol, and corrected for its size", "program": "VASP 6.6.1, with our DFT code for the band gap and the permittivities, and pydefect 0.10.1 for the correction"}, "notes": ["Charges from +1 to −1 were calculated, in a supercell of 56 atoms whose images lie 11.2 Å apart. There, at one mean-value k-point, away from Γ, VASP relaxed eleven defect structures with PBEsol, and then, with r²SCAN, the best at each charge that the defect held. A relaxation stops, often at its first step in the second functional, once it is predicted to gain under 4 meV more in the first or 8 meV in the second, and that gain is counted. One that runs out of steps may have up to 50 meV left. The size correction (after Kumagai and Oba) uses a static permittivity of 8.7 to 9.6 by axis.", "Only the nearest neighbours are listed, so longer bonds may be left out.", "The remaining notes are on the crystal's structure and ground state.", "r²SCAN puts Cu's and Ag's filled d levels too high, so such a compound's gap is typically 0.6 to 1.1 eV too narrow, and can close."], "caution": "Some of these results are doubtful; see the notes after them.", "values": {"host_band_gap_eV": 2.72, "stable_charges": [0, -1], "transition_levels": [{"charges": "0/-1", "above_valence_band_eV": 0.48, "below_conduction_band_eV": 2.24}]}, "structure": {"cell": {"a": 5.597, "c": 9.74}, "sites": [["Cu", "2a", 0, 0, 0], ["In", "2b", 0, 0, 0.5], ["Si", "2c", 0, 0.5, 0.25], ["S", "8g", 0.2167, 0.2547, 0.1375]], "relaxed_in": "r²SCAN", "starting_structure": "a calculated one, made by putting other elements into a structure from the Materials Project or the Crystallography Open Database and relaxing it with the learned potential PET-OMat"}, "ground_state": {"method": "r²SCAN", "program": "our DFT code", "energy_above_hull_meV_per_atom": 0, "magnetic_order": "none"}, "notes_on_the_results": {"notes": ["VASP then ran HSE06 on three of the defect's structures and on the perfect cell, with the atoms held. Those are the states that were stable in r²SCAN or might become so, and the hybrid hasn't tested any other charge. The valence-band top is the perfect cell's highest level, moved by r²SCAN's step from its k-point to the true top, and the gap of 2.7 eV is HSE06's by our DFT code.", "As the Fermi level rises through the gap, the defect's charge goes from 0 to −1. (0/−1) lies 0.48 eV above the valence-band top and 2.24 eV below the conduction-band bottom. No positive state was found to be stable in the gap.", "Counting from the valence-band top, the study from r²SCAN's energies, in the same gap, has (0/−1) at 0.85 eV.", "At a charge of −1, it has 4 S at 2.24 Å, where Si had 4 S at 2.13 Å. At a charge of 0, with one unpaired electron and 53% of the atoms' spin on one Cu, it has 4 S at 2.23 to 2.28 Å, where Si had 4 S at 2.13 Å.", "HSE06 often makes so wide a gap too narrow, by a few tenths of an eV or, in the widest, by over 2 eV, so levels may lie further from one edge or both than is given, and one just inside the true gap may be missed."], "on_the_method": {"known_error": "Only two deep acceptors' levels were checked, which were 0.06 and 0.13 eV deeper than measured."}}, "run_times": {"this_property": ["Our DFT code, r²SCAN single point (7 atoms, 4×4×4 k-mesh): 5 s on 4 vCPUs (Intel Xeon 6975P-C).", "Our DFT code, HSE06 single point with band energies (7 atoms, 4×4×4 k-mesh, bands at 1 k-point): 21 s on 16 vCPUs (AMD EPYC).", "Our DFT code, r²SCAN single point with band energies (7 atoms, 128 k-points, bands at 4 k-points): 6 s on 4 vCPUs (Intel Xeon 6975P-C).", "Our DFT code, r²SCAN DFPT Γ-point phonons, permittivity and Born charges with their ground state (7 atoms, 5×5×5 k-mesh, further k-points of its own for the field's response): 25 s on 16 vCPUs (AMD EPYC).", "pydefect, finite-size charge corrections, 16 runs: 2 s each on 4 vCPUs (Intel Xeon), summing to 32 s.", "Its runs, timed or not, include those on the perfect crystal, and the semilocal search for the defect's structures."]}}